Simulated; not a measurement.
{"formula": "TiS3", "space_group": "P2_1/m", "property": "the phonon spectrum, its stability, and the vibrational entropy and zero-point energy", "method": {"name": "harmonic phonons, starting from the crystal as relaxed in r²SCAN+rVV10", "program": "dft", "settings": {"functional": "PBEsol"}, "run_in": "PBEsol", "as_run": ["The crystal was first relaxed again in that method, from 18.58 to 18.12 Å³ per atom. That method has no dispersion forces, so the low modes that move whole layers, chains or molecules are unsure."], "by_quantity": ["standard entropy: PBEsol, harmonic, at 298 K, on the crystal relaxed again in that", "heat capacity: PBEsol, harmonic, at constant volume, at 298 K, on the crystal relaxed again in that", "highest phonon at Γ without LO–TO splitting: PBEsol, harmonic, on the crystal relaxed again in that"], "in_general": "Force constants come from frozen waves, after relaxing the crystal again if the functional is another, and the LO–TO splitting from Born charges. Anharmonicity is left out, so a structure that heat keeps stable can have imaginary modes. Soft modes depend strongly on the cell, and therefore on the functional. Nine in ten simple crystals' entropies lie within 6% of measured ones (76 tests; CRC Handbook; Robie and Hemingway, 1995). The DFT code gives the forces and Born charges. Our own scripts find the force constants and frequencies at the calculated wavevectors. phonopy interpolates between them, and the scripts sum over its modes."}, "notes": ["Dispersion: every mode's frequency in cm⁻¹ along three lines from Γ, in the reciprocal axes of the conventional cell, up to the wave that doubles the primitive cell. A point with * is interpolated. On a superlattice under 10 Å across, a low mode with * can be off by half or more, as one was in HfVGe."], "caution": "Some of these results are doubtful; see the notes after them.", "structure": {"cell": {"a": 4.996, "b": 3.402, "c": 8.818, "beta": 97.44}, "sites": [["Ti", "2e", 0.2155, 0.25, 0.3476], ["S", "2e", 0.0293, 0.25, 0.822], ["S", "2e", 0.6227, 0.25, 0.8254], ["S", "2e", 0.7381, 0.25, 0.4498]], "relaxed_in": "r²SCAN+rVV10", "starting_structure": "a measured one from the Crystallography Open Database"}, "values": {"has_no_imaginary_phonon_by_PBEsol": true, "lowest_optical_phonon_at_Γ_(negative_if_imaginary)_by_PBEsol_in_cm⁻¹": 73, "highest_phonon_at_Γ_without_the_LO_shift_by_PBEsol_in_cm⁻¹": 537, "lowest_phonon_among_the_waves_that_double_the_cell_(negative_if_imaginary)_by_PBEsol_in_cm⁻¹": 15, "most_imaginary_phonon_(negative_or_0_if_there_is_none)_by_PBEsol_in_cm⁻¹": 0, "top_of_the_phonon_spectrum_by_PBEsol_in_cm⁻¹": 559, "mean_phonon_frequency_by_PBEsol_in_cm⁻¹": 251, "ratio_of_the_lowest_phonon_gap's_upper_edge_to_its_lower_(1_if_there_is_no_gap)_by_PBEsol": 1.3, "zero-point_energy_by_PBEsol_in_meV_per_atom": 46.7, "vibrational_entropy_at_298_K_by_PBEsol_in_J/(K·mol_of_atoms)": 25.2, "harmonic_heat_capacity_at_298_K_by_PBEsol_in_J/(K·mol_of_atoms)": 21.7}, "notes_on_the_results": {"notes": ["Harmonic phonons with PBEsol, by frozen waves at 8 distinct wavevectors, interpolated by phonopy from a superlattice that is at least 6 Å across. The softest waves were calculated again with more k-points. The crystal was first relaxed again in that method, from 18.58 to 18.12 Å³ per atom. That method has no dispersion forces, so the low modes that move whole layers, chains or molecules are unsure. With so small a gap the electrons are smeared by 0.15 eV, as a metal's are, which can put some of them across it. The band gap in PBEsol is too small for Born charges, so the LO–TO splitting is left out near Γ, and the top of each band of modes may be too low.", "Structure in PBEsol: {\"group\": \"P2_1/m\", \"cell\": {\"a\": 4.902, \"b\": 3.365, \"c\": 8.86, \"beta\": 97.15}, \"sites\": [[\"Ti\", \"2e\", 0.2159, 0.25, 0.3483], [\"S\", \"2e\", 0.0317, 0.25, 0.8197], [\"S\", \"2e\", 0.6138, 0.25, 0.8206], [\"S\", \"2e\", 0.7385, 0.25, 0.4496]]} Neighbours: Ti has 8 S at 2.45 to 2.61 Å. S1 has 1 S at 2.05 Å and 2 Ti at 2.46 Å. S2 has 1 S at 2.05 Å and 2 Ti at 2.47 Å. S3 has 4 Ti (2 at 2.45 and 2 at 2.61 Å). The shortest Ti–Ti distance is 3.36 Å.", "Stability: no mode is imaginary at the wavevectors that were calculated. Between them the interpolation dips to 8i cm⁻¹ in a few modes, which is probably its own error.", "At Γ the optical modes are at 73, 78, 86, 96, 115, 127, 168, 180, 208, 219, 272, 274, 286, 292, 297, 318, 343, 360, 396, 534 and 537 cm⁻¹. The whole spectrum's top is 559 cm⁻¹.", "On the zone's boundary, where a wave doubles the cell, the lowest mode at each point is 15 cm⁻¹ at q = (0, 0, 1/2), 57 cm⁻¹ at q = (0, 1/2, 0), 57 cm⁻¹ at q = (0, 1/2, 1/2), 79 cm⁻¹ at q = (1/2, 0, 0), 80 cm⁻¹ at q = (1/2, 0, 1/2), 142 cm⁻¹ at q = (1/2, 1/2, 1/2) and 142 cm⁻¹ at q = (1/2, 1/2, 0). The softest has 66% of its kinetic energy on S and 34% on Ti, and moves the atoms mostly along a. Here q is in the reciprocal axes of the conventional cell.", "Branches, with each element's share of their kinetic energy: 22 from 0 to 400 cm⁻¹ (73% S, 27% Ti); 2 from 520 to 559 cm⁻¹ (97% S). The gap between them is 120 cm⁻¹ wide, and the frequency of its upper edge is 1.30 times that of its lower edge.", "The mean frequency is 251 cm⁻¹. By element it is 260 for Ti and 248 for S. At 298 K the root-mean-square displacement along one axis, averaged over all directions, is 0.102 Å for Ti and 0.120 Å for S. No displacement here counts as a value, and each may be far off, since they rest on the longest waves, which the interpolation makes too soft.", "The zero-point energy is 46.7 meV per atom, and the vibrational free energy, with it, is 10 meV per atom at 298 K, −97 at 600 K and −296 at 1000 K. At 298 K the entropy is 25.2 and the heat capacity at constant volume 21.7 J/(K·mol of atoms), which is 87% of 3R. These leave out anharmonicity and thermal expansion.", "Along (ζ, 0, 0), ζ = 0: 0 (×3), 73, 78, 86, 96, 115, 127, 168, 180, 208, 219, 272, 274, 286, 292, 297, 318, 343, 360, 396, 534, 537; ζ = 1/8*: 21, 23, 51, 88, 89, 92, 102, 116, 131, 165, 181, 207, 222, 272, 273, 281, 296, 297, 318, 343, 361, 395, 537, 541; ζ = 1/4*: 44, 49, 91, 92, 113, 114, 119, 125, 140, 162, 185, 204, 228, 271, 273, 275, 297, 298, 322, 343, 365, 391, 544, 548; ζ = 3/8*: 64, 75, 90, 108, 123, 124, 135, 148, 152, 165, 190, 200, 237, 264, 271, 272, 296, 297, 330, 341, 370, 385, 551, 556; ζ = 1/2: 79, 82, 94, 99, 126, 127, 147, 148, 165, 165, 196, 196, 250, 250, 271, 271, 296, 297, 336, 337, 377, 378, 554, 559.", "Along (0, ζ, 0), ζ = 0: as above; ζ = 1/8*: 20, 31, 71, 74, 94, 96, 131, 145, 151, 160, 195, 221, 224, 274, 275, 281, 296, 304, 317, 339, 355, 391, 531, 535; ζ = 1/4*: 61, 68, 77, 82, 118, 148, 176, 178, 183, 192, 232, 235, 242, 265, 278, 279, 308, 316, 317, 328, 349, 379, 526, 528; ζ = 3/8*: 59, 61, 124, 128, 147, 150, 188, 206, 207, 214, 243, 249, 259, 269, 286, 286, 316, 317, 318, 320, 357, 370, 522, 523; ζ = 1/2: 57 (×2), 151 (×2), 161 (×2), 192 (×2), 209 (×2), 247 (×2), 274 (×2), 292 (×2), 318 (×2), 319 (×2), 366 (×2), 520 (×2).", "Along (0, 0, ζ), ζ = 0: as above; ζ = 1/8*: 6, 8, 14, 72, 79, 86, 96, 114, 127, 167, 179, 208, 220, 272, 274, 286, 292, 297, 318, 344, 360, 397, 534, 537; ζ = 1/4*: 11, 16, 26, 70, 81, 86, 96, 113, 126, 164, 178, 208, 220, 272, 274, 286, 293, 297, 317, 344, 358, 398, 534, 538; ζ = 3/8*: 14, 21, 35, 69, 83, 86, 96, 112, 125, 162, 178, 208, 220, 271, 274, 286, 293, 297, 317, 344, 357, 400, 535, 538; ζ = 1/2: 15, 23, 38, 68, 83, 86, 96, 112, 125, 161, 177, 208, 220, 271, 274, 286, 294, 297, 317, 344, 357, 400, 535, 538."], "on_the_method": {"caveats": ["Harmonic phonons with PBEsol, by frozen waves at 8 distinct wavevectors, interpolated by phonopy from a superlattice that is at least 6 Å across. The softest waves were calculated again with more k-points. The crystal was first relaxed again in that method, from 18.58 to 18.12 Å³ per atom. That method has no dispersion forces, so the low modes that move whole layers, chains or molecules are unsure.", "The band gap in PBEsol is too small for Born charges, so the LO–TO splitting is left out near Γ, and the top of each band of modes may be too low.", "Stability: no mode is imaginary at the wavevectors that were calculated. Between them the interpolation dips to 8i cm⁻¹ in a few modes, which is probably its own error."]}}, "run_times": {"this_calculation": ["PBEsol single point, 3 runs (8 atoms): from 5 s (72 k-points) to 20 s (640 k-points) on 4 vCPUs (Intel Xeon), summing to 38 s.", "PBEsol single point, 73 runs: from 5 s (8 atoms, 1,536 k-points) to 69 s (16 atoms, 768 k-points) on 16 vCPUs, summing to 23 min.", "PBEsol relaxation (8 atoms, 126 k-points, 9 steps): 43 s on 4 vCPUs (Intel Xeon).", "PBEsol relaxation (8 atoms, 288 k-points, 5 steps): 7 s on 16 vCPUs (AMD EPYC).", "phonopy, phonon spectrum and thermal properties from given force constants (8 atoms): 2 s on 4 vCPUs (Intel Xeon).", "phonopy, phonon dispersion from given force constants (8 atoms): 2 s on 4 vCPUs (Intel Xeon).", "Together these used 6.3 vCPU-hours."]}}